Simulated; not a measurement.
{"formula": "LiTlMnBr4", "space_group": "I-4", "property": "refractive index and optical absorption", "method": {"name": "r²SCAN+U+rVV10 by independent particles, moved to HSE06's gap, without excitons, local fields, phonons or spin–orbit coupling", "program": "dft", "known_error": "We have no test on magnets, and in our tests on 54 other crystals with direct gaps over 1.2 eV, it missed the refractive index measured below the gap by 3% on average."}, "notes": ["In a magnet one shift for all transitions is crude, and those within an ion's own shell, which colour many such crystals, are missing. If p, d or f levels of Tl form a band edge, spin–orbit coupling mixes them, which can brighten a weak or forbidden transition, though not one that parity forbids.", "Spin–orbit coupling, which is left out, narrows the band gap by an estimated 0.42 eV, and may move the onsets by as much.", "The onsets share the error of HSE06's gap. In our tests on 44 magnetic insulators of 3d metals, HSE06 missed the measured gap, mostly an edge of absorption, by 0.7 eV on average, and was usually too wide.", "The remaining notes are on the crystal's structure and ground state.", "In our tests on five chlorides and bromides, the gap in r²SCAN with a U was up to 1.5 eV too narrow.", "With spin–orbit coupling a gap in r²SCAN+U+rVV10 is usually too narrow, so it needn't be nearer the real one than the gap without.", "r²SCAN+U+rVV10 can choose the wrong magnetic order, or give one to a crystal that really has none."], "values": {"refractive_index_at_long_wavelengths": 1.89, "electronic_permittivity": 3.56, "refractive_index_at_589_nm": 1.94, "refractive_index_at_589_nm_by_polarisation": {"across c": 1.96, "along c": 1.89}, "birefringence_at_long_wavelengths": 0.068, "birefringence_at_589_nm": 0.074, "abbe_number": 23, "onset_of_direct_absorption_at_1_per_μm_eV": 4.48, "onset_above_band_gap_eV": 0.18, "onset_of_direct_absorption_at_10_per_μm_eV": 4.83, "direct_absorption_at_589_nm_per_μm": 0, "efficiency_of_an_ideal_solar_cell_0.5_μm_thick_by_direct_absorption_percent": 0.0}, "structure": {"cell": {"a": 7.233, "c": 8.334}, "sites": [["Li", "2a", 0, 0, 0], ["Tl", "2b", 0, 0, 0.5], ["Mn", "2c", 0, 0.5, 0.25], ["Br", "8g", 0.1904, 0.2227, 0.1586]], "relaxed_in": "r²SCAN+U+rVV10 (U = 1.7 eV on Mn)", "starting_structure": "a calculated one from the Alexandria database"}, "ground_state": {"method": "r²SCAN+U+rVV10", "program": "dft", "energy_above_hull_meV_per_atom": 89, "magnetic_order": "antiferromagnetic"}, "notes_on_the_results": {"notes": ["Every transition is moved up by 0.63 eV, which makes the least direct gap 4.32 eV, as in HSE06. The band gap in HSE06 is 4.30 eV, and without phonons nothing is absorbed between the two.", "The transition across r²SCAN+U+rVV10's least direct gap is forbidden or nearly so: its Kane energy 2|p|²/m is under 0.01 eV. The first transition at that point whose mean Kane energy is 1 eV or more lies 0.93 eV higher.", "Up to 11 eV, the mean ε₂, smoothed by 0.1 eV, has peaks of 6.0 at 6.0 eV and 4.1 at 9.5 eV."]}, "run_times": {"this_property": ["HSE06 single point with band energies (14 atoms, 3×3×3 k-mesh, bands at 6 k-points, spin-polarised): 69 s on 16 vCPUs (Intel Xeon).", "r²SCAN+U+rVV10 single point with independent-particle optics (14 atoms, 96 k-points, 48-point k-mesh for the optics, 145 bands, k·p interpolation between the k-points, spin-polarised): 66 s on 16 vCPUs (Intel Xeon).", "r²SCAN+U+rVV10 single point with independent-particle optics (14 atoms, 96 k-points, 1 k-point for the optics, 47 empty bands, spin-polarised): 17 s on 16 vCPUs (AMD EPYC).", "Together these used 41 vCPU-minutes."]}}